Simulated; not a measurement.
{"formula": "Y3Ag2In", "space_group": "P4/mmm", "property": "relaxed structure and formation energy", "method": {"name": "r²SCAN", "program": "dft", "known_error": "On alloys and other crystals with few anions or none in our tests, it missed measured formation enthalpies by 0.05 eV per atom and volumes by 1.5% on average. Its competing phases and elements may have used any of our builds. Put on one zero, their energies agreed within 0.13 meV per atom in nine of ten, but about one magnetic run in fifty ended in another state."}, "notes": ["A learned potential took the relaxation's first steps, and DFT finished it. No distortion of lower symmetry was looked for, except any that an order of spins or orbitals brings, so the crystal may be unstable against one.", "The hull is built from a list of measured and predicted phases of these elements, in the same method. Most of those were relaxed by a learned potential and then loosely by DFT, which in a few left the potential's cell as it was.", "In our tests the cohesive energies of 22 transition metals missed by 0.4 eV per atom on average, and a compound carries its elements' errors in proportion.", "The states at the Fermi level are averaged over about 0.1 eV.", "A label such as Y1 counts that element's sites, in the structure's order.", "The formation energy is relative to hcp Y (ferromagnetic in r²SCAN, unlike the real metal; the moments lower that metal by about 40 meV per Y atom), fcc Ag and tetragonal In.", "Our list of phases has no other structure of this formula, so none was compared."], "values": {"formation_energy_eV_per_atom": -0.427, "energy_above_hull_meV_per_atom": 11, "cohesive_energy_eV_per_atom": 3.84, "band_gap_eV": 0.0, "states_at_fermi_level_per_eV_per_atom": 0.7, "unenhanced_sommerfeld_coefficient_mJ_per_K2_per_mol_of_atoms": 1.64, "density_g_per_cm3": 6.68, "volume_Å3_per_atom": 24.75, "magnetic_order": "none", "dimensions_of_bonding": 3, "is_polar": false, "nearest_neighbours_Å": {"Y–Ag": 3.13, "Y–In": 3.25}, "neighbours": {"Y1": "8 Ag at 3.16 Å and 6 Y (2 at 3.60 and 4 at 3.65 Å)", "Y2": "4 Ag at 3.13 Å, 4 In at 3.25 Å and 5 Y (1 at 3.60 and 4 at 3.65 Å)", "Ag": "8 Y (4 at 3.13 and 4 at 3.16 Å), 5 Ag at 3.65 Å and 1 In at 3.76 Å", "In": "8 Y at 3.25 Å, 4 In at 3.65 Å and 2 Ag at 3.76 Å"}, "lowest_mixture_of_other_formulas": [{"formula": "Y2AgIn", "space_group": "Fm-3m", "share_of_atoms": 0.667, "formation_energy_eV_per_atom": -0.495, "structure_is_by_analogy": true}, {"formula": "YAg", "space_group": "Pm-3m", "share_of_atoms": 0.333, "formation_energy_eV_per_atom": -0.323, "structure_is_from": "the Materials Project"}], "energy_above_that_mixture_meV_per_atom": 11}, "structure": {"cell": {"a": 3.647, "c": 11.164}, "sites": [["Y", "1a", 0, 0, 0], ["Y", "2g", 0, 0, 0.3227], ["Ag", "2h", 0.5, 0.5, 0.1634], ["In", "1d", 0.5, 0.5, 0.5]], "relaxed_in": "r²SCAN", "before_relaxation": {"source": "a calculated one from the Alexandria database", "space_group": "P4/mmm", "cell": {"a": 3.632, "c": 11.4}, "sites": [["Y", "1a", 0, 0, 0], ["Y", "2g", 0, 0, 0.323], ["Ag", "2h", 0.5, 0.5, 0.1627], ["In", "1d", 0.5, 0.5, 0.5]]}}, "notes_on_the_results": {"notes": ["The relaxed crystal is itself among the listed phases, one from Alexandria.", "No lower state came from starting with parallel or opposed spins."]}, "run_times": {"relaxation_and_ground_state": ["The learned potential PET-MAD, first guess at the structure, which DFT may not use (6 atoms): 10 s on 4 vCPUs (AMD EPYC).", "r²SCAN single point, 12 runs: from 7 s (6 atoms, 200 k-points, light settings) to 19 s (12 atoms, 100 k-points, spin-polarised, light settings) on 4 vCPUs (AMD EPYC), summing to 2.7 min.", "r²SCAN relaxation (6 atoms, 256 k-points, 5 steps): 12 s on 4 vCPUs (AMD EPYC).", "r²SCAN single point with band energies (6 atoms, 288 k-points, bands at 149 k-points): 14 s on 4 vCPUs (AMD EPYC).", "Together these used 13 vCPU-minutes."]}}